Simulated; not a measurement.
{"formula": "TmRh3B", "space_group": "Pm-3m", "property": "surface energy and work function", "of": {"face": "(1 1 0)", "termination": "half a plane of Rh, with TmRhB at 1.47 Å beneath it as cut"}, "method": {"name": "r²SCAN on a slab", "program": "our DFT code", "known_error": "In our r²SCAN tests, work functions were 0.2 eV too low on average and up to 0.7 (37 faces of 16 crystals), and five elements' mean surface energies within 21% of measurement; compounds' are untested."}, "notes": ["The surface stress is rough: in our test on one face of a metal, it went from 0.8 to 1.9 N/m with the mesh and the thickness.", "The cut leaves half of one plane on each side, and a face that ends in a whole plane can have very different values.", "The cut breaks 24.7 Rh–Rh (2.93 Å), 24.7 Tm–Rh (2.93 Å) and 8.2 Rh–B (2.07 Å) bonds per nm², for the two new faces together.", "The slab is bare and stoichiometric. A learned potential (PET-OMat) chose its cut and starting positions, from which r²SCAN relaxed it. A reconstruction may have been missed, and no other thickness was tried.", "The remaining notes are on the crystal's structure and ground state.", "Tm is calculated as trivalent, with its 4f electrons held in the core, so their moment and levels are left out. Its PAW file is pslibrary's, regenerated with an added f projector that was set by agreement with VASP."], "caution": "Some of these results are doubtful; see the notes after them.", "structure": {"cell": {"a": 4.145}, "sites": [["Tm", "1a", 0, 0, 0], ["Rh", "3c", 0, 0.5, 0.5], ["B", "1b", 0.5, 0.5, 0.5]], "relaxed_in": "r²SCAN", "starting_structure": "a measured one from the Crystallography Open Database", "slab": {"atoms": 40, "thickness_A": 11.7, "surface_cell": {"a": 5.86, "b": 8.29, "gamma": 90.0}}}, "values": {"surface_energy_J_per_m2": 2.29, "work_function_eV": 4.12, "tensile_surface_stress_averaged_over_directions_N_per_m": 2.1, "outer_atoms_move_out_from_slab_middle_A": {"Rh": -0.2}}, "ground_state": {"method": "r²SCAN", "program": "our DFT code", "energy_above_hull_meV_per_atom": 0, "magnetic_order_without_4f_moments": "ferromagnetic", "kind_of_order_is_decided_in_this_method": false}, "notes_on_the_results": {"notes": ["The slab loses the crystal's weak moments, of up to 0.16 μB, so its energy is counted from the crystal without them. A run can lose moments even where they would lower its energy, so a slab with moments may be lower.", "Another cut of this face gives 2.31 J/m², as the mean of its two sides.", "The remaining notes are on the crystal's structure and ground state.", "The magnetic order is undecided, since the lowest states are too close to rank with confidence. DFT often gives a metal weak moments, outside its 4f shells, that the real one lacks, so this one's may not be real. In the real crystal, ordered 4f spins can induce such weak moments, and set their order."]}, "run_times": {"this_property": ["The learned potential PET-OMat, first guess at the structure, which DFT may not use (5 atoms): 9 s on 4 vCPUs (AMD EPYC).", "The learned potential PET-OMat, screening and relaxations of candidate slabs, 3 runs (at most 96 atoms): from 24 s (1 face) to 1.9 min (7 faces) on 16 vCPUs (AMD EPYC), summing to 2.8 min.", "Our DFT code, r²SCAN relaxation in a fixed cell, 6 runs (spin-polarised, cell with vacuum, 5 steps): from 27 s (15 atoms, 81 k-points) to 2.6 min (50 atoms, 28 k-points) on 16 vCPUs, summing to 7.8 min.", "Our DFT code, r²SCAN single point, 10 runs: from 14 s (10 atoms, 1,610 k-points) to 6.0 min (50 atoms, 60 k-points, spin-polarised, cell with vacuum) on 16 vCPUs, summing to 22 min.", "Our DFT code, r²SCAN single point, 6 runs (5 atoms, spin-polarised): from 73 s (3,136 k-points) to 5.8 min (3,220 k-points) on 4 vCPUs (Intel Xeon), summing to 22 min.", "Together these used 10 vCPU-hours.", "These runs were for 5 cuts of its faces together."]}}